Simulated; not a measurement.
{"formula": "Sc4RhPt2Zn", "space_group": "R-3m", "property": "surface energy and work function", "of": {"face": "(0 1 -1 2)", "terminations": ["half a plane of RhZn, with 2 Sc at 0.94 Å beneath it as cut", "half a plane of RhZn, with 2 Sc at 0.94 Å beneath it as cut"]}, "method": {"name": "r²SCAN on a slab", "program": "dft", "known_error": "In our r²SCAN tests, work functions were 0.2 eV too low on average and up to 0.7 (37 faces of 16 crystals), and five elements' mean surface energies within 21% of measurement; compounds' are untested."}, "notes": ["The surface stress is rough: in our test on one face of a metal, it went from 0.8 to 1.9 N/m with the mesh and the thickness.", "The cut leaves half of one plane on each side, and a face that ends in a whole plane can have very different values.", "The cut breaks 16.1 Sc–Sc (3.23 to 3.34 Å), 10.8 Sc–Pt (2.81 to 2.85 Å), 10.8 Sc–Rh (2.79 to 2.82 Å), 10.8 Sc–Zn (2.85 to 2.89 Å), 8.1 Pt–Zn (3.27 Å) and 8.1 Rh–Pt (3.28 Å) bonds per nm², for the two new faces together.", "The slab's two sides end in the same planes, but their atoms may lie differently, so its energy and stress are their means, and any pair of numbers has one for each.", "The slab is bare and stoichiometric. A learned potential (PET-OMat) chose its cut and starting positions, from which r²SCAN relaxed it, with its middle held. A reconstruction may have been missed, and no other thickness was tried.", "The values leave out spin–orbit coupling."], "structure": {"cell": {"a": 4.623, "c": 22.758}, "sites": [["Sc", "6c", 0, 0, 0.1227], ["Sc", "6c", 0, 0, 0.3731], ["Rh", "3a", 0, 0, 0], ["Pt", "6c", 0, 0, 0.2499], ["Zn", "3b", 0, 0, 0.5]], "relaxed_in": "r²SCAN", "starting_structure": "a calculated one from the Alexandria database", "slab": {"atoms": 48, "thickness_A": 11.3, "surface_cell": {"a": 8.04, "b": 9.25, "gamma": 90.0}}}, "values": {"mean_surface_energy_J_per_m2": 1.53, "work_function_eV": [3.44, 3.44], "mean_tensile_surface_stress_averaged_over_directions_N_per_m": 1.9, "outer_atoms_move_out_from_slab_middle_A": [{"Rh": -0.49, "Zn": -0.16}, {"Rh": -0.49, "Zn": -0.16}]}, "ground_state": {"method": "r²SCAN", "program": "dft", "energy_above_hull_meV_per_atom": 9, "magnetic_order": "none"}, "notes_on_the_results": {"notes": ["Another cut of this face gives 1.55 J/m², as the mean of its two sides.", "Another cut of this face gives 1.52 J/m²."]}, "run_times": {"this_property": ["The learned potential PET-OMat, first guess at the structure, which DFT may not use (8 atoms): 11 s on 4 vCPUs (AMD EPYC).", "The learned potential PET-OMat, screening and relaxations of candidate slabs, 3 runs (at most 112 atoms): from 55 s (1 face) to 4.8 min (15 faces) on 16 vCPUs, summing to 6.7 min.", "r²SCAN relaxation in a fixed cell, 7 runs (cell with vacuum): from 20 s (16 atoms, 64 k-points, 5 steps) to 4.2 min (48 atoms, 20 k-points, 5 steps) on 16 vCPUs (Intel Xeon), summing to 11 min.", "r²SCAN single point, 3 runs: from 53 s (16 atoms, 144 k-points, cell with vacuum) to 2.1 min (8 atoms, 1,428 k-points) on 4 vCPUs (Intel Xeon), summing to 4.1 min.", "r²SCAN single point, 10 runs: from 19 s (24 atoms, 84 k-points, cell with vacuum) to 4.5 min (48 atoms, 42 k-points, cell with vacuum) on 16 vCPUs, summing to 17 min.", "Together these used 9.8 vCPU-hours.", "These runs were for 7 cuts of its faces together."]}}